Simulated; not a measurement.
{"formula": "RhSnTe4", "space_group": "C2/m", "property": "optical response and colour of a metal", "method": {"name": "r²SCAN+rVV10", "program": "dft", "known_error": "In our tests on 21 metals, its reflectance near 633 nm missed the measured one by 4 percentage points in the median, but by 19 to 28 in copper, TiN and AuAl₂, and in an earlier test by 38 in VN."}, "notes": ["The spectrum is that of independent particles, without local fields or spin–orbit coupling. The free electrons' damping isn't calculated, but taken as 0.1 eV. The transitions between bands are smeared by 0.1 eV, and their lifetimes, which would smooth peaks and dips, are left out.", "A reflectance is a flat surface's at normal incidence, and the colour is that of its mirror reflection in daylight. They and ε are means over polarisations. The film is free-standing and has that mean ε, and the sunlight is AM1.5G. The sphere is far smaller than the wavelength, and a value for a range is a mean over photon energy.", "Local fields would change ε most for light polarised perpendicular to its layers.", "The lowest plasmon is taken as the first energy at which ε₁ rises through zero with an ε₂ under 2, or under 5 if that zero is sharp. The strongest peak of energy loss can lie far higher. Over 8 eV ε₁ often grazes zero, so the plasmon can be many eV wide, and another zero could have counted. Its energy hasn't been tested against measurement."], "structure": {"cell": {"a": 12.271, "b": 3.95, "c": 7.148, "beta": 103.07}, "sites": [["Rh", "2a", 0, 0, 0], ["Sn", "2d", 0, 0.5, 0.5], ["Te", "4i", 0.1364, 0, 0.347], ["Te", "4i", 0.3789, 0, 0.1001]], "relaxed_in": "r²SCAN+rVV10", "starting_structure": "a calculated one from the Alexandria database"}, "values": {"unscreened_plasma_energy_of_free_electrons_eV": 2.58, "least_unscreened_plasma_energy_over_polarisations_eV": 1.87, "polarisation_of_plasmon_and_onset": "in the direction in which the crystal conducts best", "lowest_plasmon_eV": 17.42, "interband_onset_eV": null, "reflectance_percent": {"450 nm": 56, "550 nm": 50, "633 nm": 49, "650 nm": 49}, "permittivity_at_633_nm": {"ε1": 12, "ε2": 19}, "interband_ε2": {"0.5 eV": 26, "0.75 eV": 17, "1 eV": 12, "1.25 eV": 14, "1.5 eV": 13, "2 eV": 19, "3 eV": 17, "5 eV": 8.2}, "colour_CIELAB": {"L*": 76, "a*": 0, "b*": -5, "C*": 5}, "sunlight_absorbed_by_an_opaque_piece_percent": 51, "daylight_through_a_10_nm_film_percent": 20, "width_of_hyperbolic_range_eV": 0.0, "absorption_of_a_small_sphere_in_water_um2_per_um3": {"400 to 700 nm": 11, "700 to 1350 nm": 4.4}, "mean_interband_ε2_from_800_to_2500_nm": 15}, "ground_state": {"method": "r²SCAN+rVV10", "program": "dft", "energy_above_hull_meV_per_atom": 50, "magnetic_order": "none"}, "notes_on_the_results": {"notes": ["The free electrons' plasma energy is 2.58 eV (3.4 along b, 2.3 at 23° from a and 1.9 at 10° from c). The plasmon is given for light polarised in the direction in which the crystal conducts best. That polarisation's ε₁ first rises through zero at 1.08 eV, but with an ε₂ of 14 that is too damped to count as a plasmon. The lowest zero that is sharp, or has little loss, is the plasmon at 17.42 eV.", "Up to 8 eV, the mean ε₂ of the transitions between bands has a local peak of 23 at 2.5 eV. For light polarised in the direction in which the crystal conducts best, the ε₂ of the transitions between bands is already over 1 at 0.3 eV, the lowest energy that is looked at, so no onset is given. A clear window, in which it stays under 1 just above the plasmon, is looked for only where the plasmon lies under 5 eV.", "At 633 nm, depending on the polarisation, the reflectance runs from 46 to 54%, a contrast of 8 points.", "The absorption of a small sphere of it in water has no strong, clear peak between 0.5 and 5 eV, but rises to 59 μm² per μm³ by 5 eV. The sphere's plasmon needs ε₁ near −3.5 and a small ε₂.", "From 3.33 eV to 5.19 eV, ε₁ is negative for one polarisation and positive for another, and that is the widest of several such stretches. But to count as hyperbolic it has to be larger in size than ε₂ in both, and no such range is 0.05 eV wide. Within that stretch it comes nearest at 4.04 eV, where ε is −4.4 + 8.5i at 30° from c and 3.2 + 10i at 17° from a."]}, "run_times": {"this_property": ["r²SCAN+rVV10 single point with independent-particle optics (6 atoms, 432 k-points, 100 bands, k·p interpolation between the k-points): 31 s on 16 vCPUs (AMD EPYC)."]}}